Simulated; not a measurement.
{"formula": "NiRhTaO6", "space_group": "P4_2nm", "property": "electronic permittivity and Born charges", "method": {"name": "HSE06 perturbation theory, with the ions held, on the structure from r²SCAN+U (U = 2.4 eV on Ni), in its magnetic order", "program": "dft", "known_error": "In our tests of HSE06 on 15 magnetic insulators, beside four in which it gave no value or didn't finish, the electronic permittivity was typically 6% from the measured one, and no crystal's mean error was much over 10%, except in two compounds of Eu, whose values were 20 and 51% too high, but no tested crystal had a moment on a 4d or 5d metal."}, "notes": ["The indices and the reflectance, at normal incidence, hold well below the gap and above the vibrations, and the polarisability is by Clausius and Mossotti's relation. A single permittivity is a mean over directions, and the single index and the reflectance follow from the mean electronic permittivity. The principal indices are listed lowest first, and the birefringence is their spread.", "Tensors have x along a and y in the plane of a and b, and a Born tensor is that of the atom at its site's listed position, with a row for each direction of the field. An element's sites are numbered in the structure's order.", "The structure's stability wasn't tested in HSE06.", "The values leave out spin–orbit coupling.", "The remaining notes are on the crystal's structure and ground state.", "The magnetic orders were compared without spin–orbit coupling, which is strong on Rh, and can change which is lowest.", "r²SCAN+U can choose the wrong magnetic order, or give one to a crystal that really has none."], "caution": "Some of these results are doubtful; see the notes after them.", "values": {"electronic_permittivity": 10.6, "refractive_index": 3.26, "principal_refractive_indices": [3.208, 3.287, 3.287], "birefringence": 0.079, "reflectance_below_the_gap": 0.282, "electronic_polarisability_Å3_per_formula_unit": 17.7, "electronic_permittivity_tensor": [[10.8, 0, 0], [0, 10.8, 0], [0, 0, 10.3]], "born_charges_e": [{"site": "Ni", "mean": 2.12, "tensor": [[2.11, -0.09, 0], [-0.09, 2.11, 0], [0, 0, 2.14]]}, {"site": "Rh", "mean": 7.71, "tensor": [[7.7, -2.21, 0], [-2.21, 7.7, 0], [0, 0, 7.73]]}, {"site": "Ta", "mean": 9.31, "tensor": [[8.92, -0.68, 0], [-0.68, 8.92, 0], [0, 0, 10.09]]}, {"site": "O1", "mean": -2.74, "tensor": [[-1.84, -0.45, -0.5], [-0.45, -1.84, -0.5], [0.24, 0.24, -4.54]]}, {"site": "O2", "mean": -3.35, "tensor": [[-3.54, -1.82, 0.7], [-1.82, -3.54, 0.7], [1.45, 1.45, -2.96]]}, {"site": "O3", "mean": -3.49, "tensor": [[-3.98, -2.63, -1.61], [-2.63, -3.98, -1.61], [-0.9, -0.9, -2.49]]}]}, "structure": {"cell": {"a": 4.615, "c": 9.118}, "sites": [["Ni", "2a", 0, 0, 0], ["Rh", "2a", 0, 0, 0.3345], ["Ta", "2a", 0, 0, 0.6662], ["O", "4c", 0.1942, 0.1942, 0.5011], ["O", "4c", 0.1971, 0.1971, 0.1715], ["O", "4c", 0.207, 0.207, 0.8279]], "relaxed_in": "r²SCAN+U (U = 2.4 eV on Ni)", "starting_structure": "a calculated one from the Alexandria database"}, "ground_state": {"method": "r²SCAN+U", "program": "dft", "energy_above_hull_meV_per_atom": 77, "magnetic_order": "antiferromagnetic"}, "notes_on_the_results": {"notes": ["Where the gap without exact exchange is narrow or closed, as it is here, HSE06's electronic permittivity can be far off.", "The remaining notes are on the crystal's structure and ground state.", "The crystal has moments on Rh, which has no U, and in our tests on such compounds the gap in r²SCAN+U was typically a third of HSE06's."]}, "run_times": {"this_property": ["HSE06 single point (36 atoms, 32 k-points, spin-polarised): 5.4 min on 16 vCPUs (AMD EPYC).", "HSE06 DFPT permittivity and Born charges with their ground state (36 atoms, 32 k-points, further k-points of its own for the field's response, spin-polarised): 22 min on 32 vCPUs (Intel Xeon).", "Together these used 13 vCPU-hours."]}}